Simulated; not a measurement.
{"formula": "Co2SnAs", "space_group": "P2_1/c", "property": "plasma frequency and Fermi velocity", "method": {"name": "r²SCAN", "program": "The DFT code and BoltzTraP2 26.3.1", "known_error": "In our tests on 28 metals, its plasma frequencies missed the measured ones by 13% in the median and were mostly too high, most of all in the magnets Fe and FeSn, at 1.7 and 2.6 times the measured."}, "notes": ["BoltzTraP2 interpolated the bands from 4961 irreducible k-points. The sums over the Fermi surface are at 300 K, without spin–orbit coupling. The plasma frequency is Drude's, unscreened. All electrons are taken to have one mean free path λ, which isn't calculated. Correlations that make electrons heavier are left out.", "These are the figures of the magnetic order that is given, and can change much with that order.", "The remaining notes are on the crystal's structure and ground state.", "r²SCAN puts the magnetic metals Cr, Fe and Co too low in energy beside many of their compounds, so one that has been made can seem unstable, most of all where that element is among its competing phases. r²SCAN puts grey tin, the reference for Sn, about 0.1 eV per atom too far below white tin, the metal (against the real difference in Mehl et al., arXiv:2010.07168). So a metal's formation energy can be about 0.1 eV too high for each Sn atom, as our fit to measured intermetallics also finds, with a wide scatter. That changes its energy above the hull only where elemental Sn is a competing phase."], "caution": "Some of these results are doubtful; see the notes after them.", "values": {"plasma_frequency_eV": 0.52, "rms_fermi_velocity_1e5_m_per_s": 1.57, "resistivity_times_mean_free_path_1e-16_ohm_m2": 346, "lowest_plasma_frequency_eV": 0.31, "highest_plasma_frequency_eV": 0.74, "resistivity_times_mean_free_path_along_best_axis_1e-16_ohm_m2": 197, "resistivity_times_mean_free_path_along_worst_axis_1e-16_ohm_m2": 668}, "structure": {"cell": {"a": 7.089, "b": 6.19, "c": 5.328, "beta": 90.19}, "sites": [["Co", "4e", 0.0919, 0.2052, 0.4972], ["Co", "4e", 0.3295, 0.7191, 0.0036], ["Sn", "4e", 0.3829, 0.1002, 0.2193], ["As", "4e", 0.1224, 0.5622, 0.2989]], "relaxed_in": "r²SCAN", "starting_structure": "a calculated one from the Alexandria database"}, "ground_state": {"method": "r²SCAN", "program": "dft", "energy_above_hull_meV_per_atom": 27, "magnetic_order": "antiferromagnetic"}, "notes_on_the_results": {"notes": ["The plasma frequency is 0.74 eV at 8° from a, 0.40 along b and 0.31 at 8° from the normal to the ab plane, with a root mean square of 0.52. On their own k-mesh, these sums have 0.060 states per eV and atom at the Fermi level.", "The resistivity times λ is 197 × 10⁻¹⁶ Ω m² at 7° from a, 474 along b and 668 at 7° from the normal to the ab plane, with a harmonic mean of 346.", "In this method it has few carriers, whose number rests on a slight overlap of the bands, so these figures are only rough.", "The remaining notes are on the crystal's structure and ground state.", "DFT often gives a metal weak moments that the real one lacks, so this one's may not be real.", "The ground state's bands, in r²SCAN, touch or overlap only slightly, and that functional can close a real gap."]}, "run_times": {"this_property": ["r²SCAN single point with band energies, 23 runs (16 atoms, 420 k-points, spin-polarised): from 2.0 min (bands at 444 k-points) to 6.1 min (bands at 451 k-points) on 16 vCPUs, summing to 1.8 h.", "BoltzTraP2, band interpolation and Boltzmann transport, 4 runs (16 atoms, 16 bands): from 3 s (98 irreducible k-points) to 17 s (1,776 irreducible k-points) on 4 vCPUs (AMD EPYC), summing to 30 s.", "BoltzTraP2, band interpolation and Boltzmann transport (16 atoms, 16 bands, 4,961 irreducible k-points): 47 s on 32 vCPUs (AMD EPYC).", "Together these used 28 vCPU-hours."]}}